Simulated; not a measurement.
{"formula": "WS2", "space_group": "P-6m2", "property": "point defect", "of": {"defect": "Ta on W's site", "site": ["W", "1a", 0, 0, 0]}, "method": {"name": "DD-RSH-CAM supercell at one k-point, with the atoms held where r²SCAN+rVV10 left them after a search in PBEsol, and corrected for its size", "program": "VASP 6.6.1, with our DFT code for the band gap and the permittivities, and pydefect 0.10.1 for the correction", "known_error": "Four deep acceptors' levels were 0.4 to 1.2 eV deeper than measured."}, "notes": ["Where Ta has a partly filled d or f shell, its levels are less sure, since its structures and spins come from semilocal functionals, and a hybrid too can misplace such a shell.", "Each charge's spin was chosen at a k-point that splits degenerate levels, and in PBEsol unless another came close there, so a higher one may be the true one. Only the nearest neighbours are listed, so longer bonds may be left out.", "Spin–orbit coupling is left out, though it is strong in the 5d shell of Ta, so any level or spin that involves that shell is less sure.", "The remaining notes are on the crystal's structure and ground state.", "The gap in r²SCAN+rVV10 is typically 20 to 30% too narrow, by our tests."], "caution": "Some of these results are doubtful; see the notes after them.", "values": {"host_band_gap_eV": 1.74, "stable_charges": [0, -1], "further_charges_may_be_stable": true, "transition_levels": [{"charges": "0/-1", "above_valence_band_eV": null, "below_conduction_band_eV": null}]}, "structure": {"cell": {"a": 3.169, "c": 19.319}, "sites": [["W", "1a", 0, 0, 0], ["W", "2h", "1/3", "2/3", 0.3233], ["S", "2g", 0, 0, 0.2424], ["S", "2g", 0, 0, 0.4042], ["S", "2h", "1/3", "2/3", 0.0809]], "relaxed_in": "r²SCAN+rVV10", "starting_structure": "a calculated one from the Alexandria database"}, "ground_state": {"method": "r²SCAN+rVV10", "program": "our DFT code", "energy_above_hull_meV_per_atom": 8, "magnetic_order": "none"}, "notes_on_the_results": {"notes": ["Charges from +1 to −1 were calculated, in a supercell of 81 atoms whose images lie 9.5 Å apart. There, at one mean-value k-point, away from Γ, VASP relaxed ten defect structures with PBEsol, and then, with r²SCAN+rVV10, the best at each charge that the defect held. A relaxation stops, often at its first step in the second functional, once it is predicted to gain under 4 meV more in the first or 8 meV in the second, and that gain is counted. One that runs out of steps may have up to 50 meV left. The size correction (after Kumagai and Oba) uses a static permittivity of 4.8 to 12.9 by axis. Of two sites it is on the one that is lowest at a charge of +1, by 0.05 eV in PBEsol. Its other charges were started only there, and on another site its levels may differ.", "VASP then ran DD-RSH-CAM on three of the defect's structures and on the perfect cell, with the atoms held. Those are the states that were stable in r²SCAN or might become so, with any other spin that lay lowest in PBEsol but that neither of the two could hold, and the hybrid hasn't tested any other charge. The valence-band top is the perfect cell's highest level, moved by r²SCAN's step from its k-point to the true top, and the gap of 1.7 eV is DD-RSH-CAM's by our DFT code. These values leave out spin–orbit coupling, which narrows the ground state's gap by 0.07 eV. DD-RSH-CAM's share of exact exchange falls from 100% at short range to 10% at long range, which is the inverse of the crystal's electronic permittivity, and is half way between at 0.4 Å. Where a band edge is made of d levels whose shell isn't full, DD-RSH-CAM's gap can be far too wide: by 1 to 3 eV in the monoxides from MnO to NiO (Liu et al., 2020, J. Phys.: Condens. Matter 32, 015502). In our tests it is 0.7 eV too wide in TiO₂, whose shell is empty, and in LiCoO₂, whose cobalt has no moment, it is 6.5 eV where HSE06 gives 4.2.", "A carrier is widely spread in the hybrid. In so small a cell its exchange with itself and the size correction then make its level too deep, so that isn't settled. In our tests such acceptors came out 0.15 to 0.35 eV deeper than measured.", "A charge of +1 isn't counted, since its last carriers are probably the band's own, which only so small a cell holds near the defect.", "As the Fermi level rises through the gap, the defect's charge seems to go from +1 to 0, then −1. (+1/0) isn't settled, and came out 0.18 eV above the valence-band top and 1.56 eV below the conduction-band bottom. (0/−1) isn't settled, and came out 0.38 eV above the valence-band top and 1.36 eV below the conduction-band bottom.", "Counting from the valence-band top, the study from r²SCAN+rVV10's energies, in HSE06's gap of 1.7 eV, has (0/−1) shallow, about 0.12 eV from the valence-band top by a hydrogen-like model.", "At a charge of +1, it has 6 S at 2.43 Å, where W had 6 S at 2.41 Å. At a charge of 0, with one unpaired electron, it has 6 S at 2.44 Å, where W had 6 S at 2.41 Å. At a charge of −1, it has 6 S at 2.44 Å, where W had 6 S at 2.41 Å.", "At a charge of +1 a carrier has a wide orbital, which in so small a cell gains up to 0.16 eV too much by exchange with itself, so it may be bound that much less.", "The remaining notes are on the crystal's structure and ground state.", "The crystal lies 8 meV per atom above another structure of this formula, a measured one (COD 9012191) in space group P6_3/mmc."]}, "run_times": {"this_property": ["Our DFT code, r²SCAN DFPT permittivity and Born charges with their ground state (9 atoms, 162 k-points, further k-points of its own for the field's response): 20 s on 16 vCPUs (AMD EPYC).", "Our DFT code, RPA@r²SCAN dielectric matrix at one q-point with its ground state (9 atoms, 9 k-points, 701 empty bands, 150 eV screening cutoff): 27 s on 16 vCPUs (Intel Xeon).", "Our DFT code, DD-RSH-CAM single point (9 atoms, 162 k-points): 58 s on 16 vCPUs (Intel Xeon).", "Our DFT code, DD-RSH-CAM's screened stand-in single point with band energies (9 atoms, 162 k-points, bands at 2 k-points): 74 s on 16 vCPUs (Intel Xeon).", "Our DFT code, r²SCAN single point, 2 runs (9 atoms): 6 s (98 k-points) and 12 s (288 k-points) on 4 vCPUs (AMD EPYC).", "Our DFT code, r²SCAN single point with band energies, 3 runs (9 atoms, 98 k-points): from 6 s (bands at 8 k-points) to 14 s (bands at 67 k-points) on 4 vCPUs (AMD EPYC), summing to 29 s.", "Our DFT code, HSE06 single point with band energies (9 atoms, 162 k-points, bands at 2 k-points): 59 s on 16 vCPUs (Intel Xeon).", "Our DFT code, r²SCAN single point with band energies (9 atoms, 162 k-points, bands at 4 k-points): 9 s on 4 vCPUs (Intel Xeon).", "Our DFT code, r²SCAN DFPT Γ-point phonons, permittivity and Born charges with their ground state (9 atoms, 162 k-points, further k-points of its own for the field's response): 32 s on 16 vCPUs (Intel Xeon).", "pydefect, finite-size charge corrections, 12 runs: 2 to 3 s each on 4 vCPUs, summing to 30 s.", "Its runs, timed or not, include those on the perfect crystal, and the semilocal search for the defect's structures."]}}